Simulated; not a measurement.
{"series": "Ni(CH2CHCH2)2* → Ni(CH2CHCH2)* + CH2CHCH2*, on the clean faces of conductors", "what_changes": "the face", "about": "These values are gathered from the members' own records, and the series may have further members that aren't given here. A pair of members is compared in the methods that have both. The methods disagree on it if two put it in opposite orders, each by more than any stated margin, and it's otherwise too close to tell if one is within that margin. Signs are counted likewise. A percentage is null where the mean size is within the margin. Agreement between methods doesn't show that they're right.", "quantities": [{"quantity": "the reaction's energy, in eV", "methods_and_checks": ["Plane-wave PAW DFT. rev-vdW-DF2 made the structures and vibrations, from starts that learned potentials proposed, and r²SCAN+rVV10, optB88-vdW and RPBE are single points on those structures. optB88-vdW is close kin to rev-vdW-DF2, so their agreement shows little, and RPBE has no dispersion, so it binds large fragments too weakly. A star marks what is adsorbed. Each fragment is alone in its cell on a clean face, where a film that grows is crowded and rough. Energies are electronic, with no zero-point energy unless they say so. Against 9 binding energies of H, O and small molecules on Ru, Rh and Ir, derived from measurements, the mean absolute error was 0.33 eV (29% of the mean size) in rev-vdW-DF2, 0.49 (43%) in r²SCAN+rVV10, 0.33 (29%) in optB88-vdW and 0.29 (25%) in RPBE. In rev-vdW-DF2, all of them were too strong. RPBE's error is mostly that of NH₃ and two alkanes, which it binds too weakly or not at all. In rev-vdW-DF2, 7 differences between them of over 0.2 eV (0.61 on average) were 25% off, and 100% had the right sign. So rev-vdW-DF2 missed our pass mark (0.2 eV and 25%, with differences under 50% off and 85% right in sign). Trends between faces are barely tested. No measured case had a halogen, a precursor or a large ligand, or was on Mo or a compound. In all 26 whole reactions that were checked against tabulated enthalpies (of metal halides, carbonyls and RuO₄), all four methods put the way from the gaseous precursor to the film too far uphill, by a mean 1.6 to 1.9 eV a molecule (47% to 57% of the mean size). Their spread doesn't show this error, and how it's shared among the steps is unknown."], "members": [{"member": "Ni(111)", "rev-vdW-DF2": -0.16, "r²SCAN+rVV10": -0.11, "optB88-vdW": -0.21, "RPBE": -0.51}, {"member": "NiAl(100)", "rev-vdW-DF2": -1.14, "r²SCAN+rVV10": -1.11, "optB88-vdW": -1.18, "RPBE": -1.3}, {"member": "NiAl(110)", "rev-vdW-DF2": -0.45, "r²SCAN+rVV10": -0.48, "optB88-vdW": -0.46, "RPBE": -0.67}, {"member": "NiSi(010)", "rev-vdW-DF2": -1.11, "r²SCAN+rVV10": -1.28, "optB88-vdW": -1.04, "RPBE": -1.15}, {"member": "NiSi(111)", "rev-vdW-DF2": -1.67, "r²SCAN+rVV10": -1.85, "optB88-vdW": -1.61, "RPBE": -1.55}, {"member": "NiSi₂(111)", "rev-vdW-DF2": -0.58, "r²SCAN+rVV10": -0.65, "optB88-vdW": -0.49, "RPBE": -0.61}, {"member": "Ni₂Al₃(10-11)", "rev-vdW-DF2": -0.89, "r²SCAN+rVV10": -0.94, "optB88-vdW": -0.88, "RPBE": -0.97}, {"member": "δ-Ni₂Si(100)", "rev-vdW-DF2": -0.34, "r²SCAN+rVV10": -0.39, "optB88-vdW": -0.33, "RPBE": -0.48}], "agreement": {"margin": 0.05, "all methods but RPBE": {"on_each_member's_sign": {"agree": 8, "disagree": 0}, "on_each_pair's_order": {"agree": 26, "disagree": 1, "too_close_to_tell": 1}}, "all methods": {"on_each_member's_sign": {"agree": 8, "disagree": 0}, "on_each_pair's_order": {"agree": 25, "disagree": 2, "too_close_to_tell": 1}}, "r²SCAN+rVV10 against rev-vdW-DF2": {"on_each_member's_sign": {"agree": 8, "disagree": 0}, "on_each_pair's_order": {"agree": 27, "disagree": 0, "too_close_to_tell": 1}, "mean_difference": -0.0588, "mean_absolute_difference_as_percent_of_the_mean_size": 9.9, "mean_absolute_difference_in_changes_between_members_as_percent_of_their_mean_size": 16.2}, "optB88-vdW against rev-vdW-DF2": {"on_each_member's_sign": {"agree": 8, "disagree": 0}, "on_each_pair's_order": {"agree": 26, "disagree": 0, "too_close_to_tell": 2}, "mean_difference": 0.0175, "mean_absolute_difference_as_percent_of_the_mean_size": 5.4, "mean_absolute_difference_in_changes_between_members_as_percent_of_their_mean_size": 10.3}, "RPBE against rev-vdW-DF2": {"on_each_member's_sign": {"agree": 8, "disagree": 0}, "on_each_pair's_order": {"agree": 25, "disagree": 1, "too_close_to_tell": 2}, "mean_difference": -0.113, "mean_absolute_difference_as_percent_of_the_mean_size": 18.0, "mean_absolute_difference_in_changes_between_members_as_percent_of_their_mean_size": 27.6}}}, {"quantity": "the barrier, as the rise from the reactants to the highest of them, the top and the products, in eV", "methods_and_checks": ["Plane-wave PAW DFT. rev-vdW-DF2 made the structures and vibrations, from starts that learned potentials proposed, and r²SCAN+rVV10, optB88-vdW and RPBE are single points on those structures. optB88-vdW is close kin to rev-vdW-DF2, so their agreement shows little, and RPBE has no dispersion, so it binds large fragments too weakly. A star marks what is adsorbed. Each fragment is alone in its cell on a clean face, where a film that grows is crowded and rough. Energies are electronic, with no zero-point energy unless they say so. Against 15 barriers of small molecules on Ru, Rh, Ir and NiAl, derived from measurements (three are those of functionals that match molecular beams, one of them RPBE), the mean absolute error was 0.41 eV (46% of the mean size) in rev-vdW-DF2, 0.50 (55%) in r²SCAN+rVV10, 0.35 (39%) in optB88-vdW and 0.16 (18%) in RPBE. On average rev-vdW-DF2 put the 7 from the gas 0.56 eV (77%) too low, the 5 splittings on the surface 0.29 eV (31%) too low and the 3 recombinations 0.28 eV (22%) too high. In rev-vdW-DF2, 29 differences between them of over 0.2 eV (0.87 on average) were 58% off, and 86% had the right sign. So rev-vdW-DF2 missed our pass mark (0.2 eV and 25%, with differences under 50% off and 85% right in sign). RPBE met it. Trends between faces are barely tested. No measured case had a halogen, a precursor or a large ligand, or was on Mo or a silicide. In all 26 whole reactions that were checked against tabulated enthalpies (of metal halides, carbonyls and RuO₄), all four methods put the way from the gaseous precursor to the film too far uphill, by a mean 1.6 to 1.9 eV a molecule (47% to 57% of the mean size). Their spread doesn't show this error, and how it's shared among the steps is unknown."], "members": [{"member": "Ni(111)", "note": "On PET-MAD the molecule broke as it landed in 15 of 112 tries, so it probably also has a faster way to split than this one.", "rev-vdW-DF2": 0.36, "r²SCAN+rVV10": 0.38, "optB88-vdW": 0.27, "RPBE": 0.33}, {"member": "NiAl(100)", "rev-vdW-DF2": 0.0, "r²SCAN+rVV10": 0.0, "optB88-vdW": 0.0, "RPBE": 0.0}, {"member": "NiAl(110)", "rev-vdW-DF2": 0.13, "r²SCAN+rVV10": 0.22, "optB88-vdW": 0.04, "RPBE": 0.0}, {"member": "NiSi(010)", "rev-vdW-DF2": 0.42, "r²SCAN+rVV10": 0.55, "optB88-vdW": 0.32, "RPBE": 0.28}, {"member": "NiSi(111)", "rev-vdW-DF2": 0.6, "r²SCAN+rVV10": 0.63, "optB88-vdW": 0.67, "RPBE": 0.82}, {"member": "NiSi₂(111)", "rev-vdW-DF2": 0.17, "r²SCAN+rVV10": 0.15, "optB88-vdW": 0.15, "RPBE": 0.08}, {"member": "Ni₂Al₃(10-11)", "rev-vdW-DF2": 0.23, "r²SCAN+rVV10": 0.25, "optB88-vdW": 0.21, "RPBE": 0.18}, {"member": "δ-Ni₂Si(100)", "rev-vdW-DF2": 0.34, "r²SCAN+rVV10": 0.33, "optB88-vdW": 0.35, "RPBE": 0.32}], "agreement": {"margin": 0.05, "all methods but RPBE": {"on_each_member's_sign": {"agree": 6, "disagree": 0, "too_close_to_tell": 2}, "on_each_pair's_order": {"agree": 22, "disagree": 1, "too_close_to_tell": 5}}, "all methods": {"on_each_member's_sign": {"agree": 6, "disagree": 0, "too_close_to_tell": 2}, "on_each_pair's_order": {"agree": 22, "disagree": 1, "too_close_to_tell": 5}}, "r²SCAN+rVV10 against rev-vdW-DF2": {"on_each_member's_sign": {"agree": 7, "disagree": 0, "too_close_to_tell": 1}, "on_each_pair's_order": {"agree": 25, "disagree": 0, "too_close_to_tell": 3}, "mean_difference": 0.0325, "mean_absolute_difference_as_percent_of_the_mean_size": 14.2, "mean_absolute_difference_in_changes_between_members_as_percent_of_their_mean_size": 25.9}, "optB88-vdW against rev-vdW-DF2": {"on_each_member's_sign": {"agree": 6, "disagree": 0, "too_close_to_tell": 2}, "on_each_pair's_order": {"agree": 23, "disagree": 0, "too_close_to_tell": 5}, "mean_difference": -0.03, "mean_absolute_difference_as_percent_of_the_mean_size": 17.8, "mean_absolute_difference_in_changes_between_members_as_percent_of_their_mean_size": 31.0}, "RPBE against rev-vdW-DF2": {"on_each_member's_sign": {"agree": 6, "disagree": 0, "too_close_to_tell": 2}, "on_each_pair's_order": {"agree": 23, "disagree": 0, "too_close_to_tell": 5}, "mean_difference": -0.03, "mean_absolute_difference_as_percent_of_the_mean_size": 30.2, "mean_absolute_difference_in_changes_between_members_as_percent_of_their_mean_size": 53.7}}}]}